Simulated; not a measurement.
{"title": "SiCl₃* → SiCl₂* + Cl*, at the two atoms of one dimer (Si–SiCl₃ and Si–Cl) on Si(001)-2×1", "sort": "decomposition of an adsorbed fragment", "process": "epitaxy on Si from the vapour, or its doping, pretreatment or contamination", "equation": "SiCl₃* → SiCl₂* + Cl*", "surface": "Si(001)-2×1: rows of dimers, eight to a cell. It is clean but for the reacting site. The site is the two atoms of one dimer (Si and Si), of which the first bears SiCl₃ and the second Cl. In the equation, * marks a group on the surface.", "series": [{"series": "decomposition of an adsorbed fragment, as the reaction changes (crystal: Si; face: (001)-2×1; cover of the other sites: none; site: the two atoms of one dimer; other atom's group: Cl)", "what_changes": "the reaction", "here": "SiCl₃* → SiCl₂* + Cl*, at the two atoms of one dimer (Si–SiCl₃ and Si–Cl)"}, {"series": "decomposition of an adsorbed fragment, as the crystal changes (reaction: SiCl₃* → SiCl₂* + Cl*; face: (001)-2×1; cover of the other sites: none; site: the two atoms of one dimer; other atom's group: Cl)", "what_changes": "the crystal", "here": "Si, at the two atoms of one dimer (Si–SiCl₃ and Si–Cl)"}, {"series": "decomposition of an adsorbed fragment, as the crystal changes (reaction: SiCl₃* → SiCl₂* + Cl*; face: (001)-2×1; cover of the other sites: none; other atom's group: Cl; strain: that of growth on Si; at the two atoms of one dimer (Si–SiCl₃ and Si–Cl))", "what_changes": "the crystal", "here": "Si"}, {"series": "decomposition of an adsorbed fragment, as the face changes (reaction: SiCl₃* → SiCl₂* + Cl*; crystal: Si; cover of the other sites: none; other atom's group: Cl)", "what_changes": "the face", "here": "(001)-2×1, at the two atoms of one dimer (Si–SiCl₃ and Si–Cl)"}, {"series": "decomposition of an adsorbed fragment, as the site changes (reaction: SiCl₃* → SiCl₂* + Cl*; crystal: Si; face: (001)-2×1; cover of the other sites: none; other atom's group: Cl)", "what_changes": "the site", "here": "at the two atoms of one dimer (Si–SiCl₃ and Si–Cl)"}, {"series": "decomposition of an adsorbed fragment, as the top layers change (reaction: SiCl₃* → SiCl₂* + Cl*; crystal: Si; face: (001)-2×1; cover of the other sites: none; site: the two atoms of one dimer; other atom's group: Cl)", "what_changes": "the top layers", "here": "the crystal's own, at the two atoms of one dimer (Si–SiCl₃ and Si–Cl)"}], "method": {"slab": "The slab has 7 atomic layers, and was built at the bulk's r²SCAN+rVV10 lattice constants. Its lowest two layers are held, as is the underside's ending of H. The top's reconstruction and cover were chosen, and weren't tested against others. For this record DFT relaxed all but the 64 held atoms of the slab's 149 (Si₁₁₃H₃₂Cl₄), in a periodic cell of 15.37 by 15.37 Å at 90° (2.36 nm²) that is 25 Å high.", "dft": "Plane-wave PAW DFT in our DFT code, with a cutoff of 510 eV (around which the plane waves fade out), the single k-point (0.25, 0.25), Gaussian smearing of 0.02 eV and a dipole correction. Structures were converged on r²SCAN+rVV10's own forces, to 0.03 eV/Å unless a doubt says otherwise, by our optimiser, in which a learned potential only chooses the next point. Each energy is then a single point with a search for lower electronic states, magnetic ones included. The values in HSE06-D3(BJ), rev-vdW-DF2 and RPBE are such single points on r²SCAN+rVV10's structures, and not those methods' own minima or saddles. RPBE has no dispersion term, so can put a state that dispersion binds, as it does a large adsorbed molecule, far too high.", "search": "Paths were searched with the potential PET-MAD (PET-MAD-S 1.6, learned from r²SCAN without spin), with D3(BJ) added. From 13 choices of reacting atoms it relaxed 112 poses with the bonds half made, tried to climb from 19 of them to saddles, and drove the bonds from 10 other starts, and found 12 paths, repeats included. The choices were of these sorts: the group's Cl moves to a surface Si atom that is two bonds from its site, and its Si atom bonds to a surface Si atom that is bonded to its site; the group's Cl moves to a surface Si atom that is two bonds from its site, and its Si atom bonds to a surface Si atom that is two bonds from its site; the group's Cl moves to a surface Si atom that is two bonds from its site, and its Si atom bonds to a surface Si atom that is three or more bonds from its site; the group's Cl moves to a surface Si atom that is three or more bonds from its site, and its Si atom bonds to a surface Si atom that is bonded to its site; the group's Cl moves to a surface Si atom that is three or more bonds from its site, and its Si atom bonds to a surface Si atom that is two bonds from its site; the group's Cl moves to a surface Si atom that is three or more bonds from its site, and its Si atom bonds to a surface Si atom that is three or more bonds from its site. 3 of the lowest paths were then tried in DFT. The record gives one that runs downhill from the gas if there is one, and otherwise the lowest, preferring those without side reactions. Each saddle has a negative curvature in DFT, and was followed down on both sides. A lower path, or another reaction altogether, may exist.", "zero_point_terms": "They are harmonic, from the vibrations of 13 atoms at and around the reacting bonds, with all the others held. Each is for r²SCAN+rVV10's own states, and needn't suit a method whose value is between others.", "warnings": "The optimiser's points go through the program's interface for dynamics, which can warn of a trajectory's energy whenever the search jumps to an unrelated structure. A real change of electronic state at a given structure shows against its single point, and is then listed as a doubt."}, "known_errors": ["This sort of step missed our check against measurements. Against a barrier that we estimated from the measured lifetime of SiH₃ on Si(001) and an assumed prefactor, with zero-point terms added and the lowest of our mechanisms, r²SCAN+rVV10 was 0.34 eV too low (36% of its size). On the same structures the error was 0.34 eV (37%) in HSE06-D3(BJ), 0.53 eV (56%) in rev-vdW-DF2, 0.40 eV (43%) in RPBE.", "In 94 random steps of this kind, a second search with two to four times the tries found a path more than 0.1 eV lower, or one with no barrier, in 6, where barriers averaged 1.0 eV. Six slower ones hadn't ended, and neither search can find a mechanism that wasn't among its routes.", "On our structures, mostly of non-metals, VASP's single points repeated 133 of r²SCAN+rVV10's barriers to 0.008 eV on average (1% of their mean size), and 159 reaction energies to 0.012 eV (1%). A finer k-mesh moved such values by under 0.01 eV on average (under 1%), and by 0.17 eV at most.", "Energies are electronic ones, extrapolated to no smearing, with no zero-point, thermal or entropy terms and no spin–orbit coupling. They hold for this slab and coverage, and the slab's size wasn't varied for this case."], "doubts": ["Some of these results are doubtful; see the notes after them."], "reacting_bonds": {"site_and_mechanism": "the group's Cl moves to a surface Si atom that is two bonds from its site, and its Si atom bonds to a surface Si atom that is two bonds from its site", "bonds_to_form": ["Cl148–Si7", "Si146–Si15"], "bonds_to_break": ["Si146–Cl148"]}, "outcome": "One saddle was found on the path.", "values": [{"quantity": "barrier", "definition": "The energy of the saddle less that of the surface before the step. The path itself starts 0.10 eV above the latter, and no barrier between those two was calculated.", "eV": {"r²SCAN+rVV10": 0.89, "HSE06-D3(BJ)": 0.92, "rev-vdW-DF2": 0.78, "RPBE": 0.87}, "agreement": "The slab's 3 methods with dispersion span 0.14 eV, or 16% of r²SCAN+rVV10's value.", "zero_point_term_to_add_eV": {"r²SCAN+rVV10": -0.02}}, {"quantity": "reverse barrier", "definition": "The energy of the saddle less that of the path's end.", "eV": {"r²SCAN+rVV10": 1.54, "HSE06-D3(BJ)": 1.48, "rev-vdW-DF2": 1.15, "RPBE": 1.24}, "agreement": "The slab's 3 methods with dispersion span 0.39 eV, or 25% of r²SCAN+rVV10's value.", "zero_point_term_to_add_eV": {"r²SCAN+rVV10": -0.03}}, {"quantity": "reaction energy", "definition": "The energy of the path's end less that of the surface before the step. It's negative where the step releases energy. The product is the minimum in which this path ends, relaxed again from a start with unpaired spins, and may not be the lowest.", "eV": {"r²SCAN+rVV10": -0.65, "HSE06-D3(BJ)": -0.56, "rev-vdW-DF2": -0.37, "RPBE": -0.37}, "agreement": "The slab's 3 methods with dispersion agree on the sign, and span 0.28 eV, or 43% of r²SCAN+rVV10's value. RPBE, without dispersion, has the same sign as r²SCAN+rVV10.", "zero_point_term_to_add_eV": {"r²SCAN+rVV10": 0.01}}, {"quantity": "reaction energy to the lowest product found", "definition": "The same equation's energy, to the lowest product of a separate search over sites and conformers, which a learned potential proposed and DFT relaxed. No path to that product was calculated. This case's series take this value. Its route or site, before it relaxed: the group's Cl moves to a surface Si atom that is three or more bonds from its site, and its Si atom bonds to a surface Si atom that is two bonds from its site. In it Si7 is bonded to Si23, Si8, Si146 and Si19; Si8 is bonded to Cl148, Si24, Si20 and Si7; Si146 is bonded to Cl149, Cl147, Si11 and Si7; Cl148 is bonded to Si8.", "eV": {"r²SCAN+rVV10": -0.76, "HSE06-D3(BJ)": -0.73, "rev-vdW-DF2": -0.68, "RPBE": -0.6}, "agreement": "The slab's 3 methods with dispersion agree on the sign, and span 0.08 eV, or 11% of r²SCAN+rVV10's value. RPBE, without dispersion, has the same sign as r²SCAN+rVV10."}], "rate_constants": {"about": "log₁₀ of rates in s⁻¹ over one saddle at one site, by harmonic transition-state theory. Each takes its method's energies, and r²SCAN+rVV10's quantum vibrations of the atoms that the zero-point terms cover, with those under 50 cm⁻¹ raised to that. The spread is that of the methods with dispersion. It isn't the whole error, since tunnelling, other paths, anharmonic motion and the other atoms' entropy are left out. None is given where a barrier is too low for the theory, or from a molecule that the method binds by under 3kT. They haven't been checked against measurements, and aren't rates of growth or etching.", "tables": [{"of": "From the surface before the step over the saddle.", "rates": [{"celsius": 400, "log10_per_second": {"r²SCAN+rVV10": 6.4, "HSE06-D3(BJ)": 6.2, "rev-vdW-DF2": 7.2, "RPBE": 6.6}, "spread_in_decades": 1.0}, {"celsius": 600, "log10_per_second": {"r²SCAN+rVV10": 7.9, "HSE06-D3(BJ)": 7.8, "rev-vdW-DF2": 8.6, "RPBE": 8.0}, "spread_in_decades": 0.8}, {"celsius": 800, "log10_per_second": {"r²SCAN+rVV10": 8.9, "HSE06-D3(BJ)": 8.7, "rev-vdW-DF2": 9.4, "RPBE": 9.0}, "spread_in_decades": 0.7}, {"celsius": 1000, "log10_per_second": {"r²SCAN+rVV10": 9.5, "HSE06-D3(BJ)": 9.4, "rev-vdW-DF2": 10.0, "RPBE": 9.6}, "spread_in_decades": 0.6}]}, {"of": "Backwards from the path's end over the saddle.", "rates": [{"celsius": 400, "log10_per_second": {"r²SCAN+rVV10": 1.9, "HSE06-D3(BJ)": 2.4, "rev-vdW-DF2": 4.9, "RPBE": 4.2}, "spread_in_decades": 3.0}, {"celsius": 600, "log10_per_second": {"r²SCAN+rVV10": 4.6, "HSE06-D3(BJ)": 4.9, "rev-vdW-DF2": 6.8, "RPBE": 6.3}, "spread_in_decades": 2.2}, {"celsius": 800, "log10_per_second": {"r²SCAN+rVV10": 6.2, "HSE06-D3(BJ)": 6.5, "rev-vdW-DF2": 8.1, "RPBE": 7.6}, "spread_in_decades": 1.9}, {"celsius": 1000, "log10_per_second": {"r²SCAN+rVV10": 7.4, "HSE06-D3(BJ)": 7.6, "rev-vdW-DF2": 8.9, "RPBE": 8.6}, "spread_in_decades": 1.5}]}]}, "notes": ["HSE06-D3(BJ)'s values are less sure, since the program warned of the surface before the step, the saddle and the path's end (dispersion reference change)."], "states": {"about": "All of these are r²SCAN+rVV10's, unless a key names another method. An atom's number is its place in the cell, and a bonded neighbour is any atom within about 1.3 times the sum of the covalent radii, which at a saddle can be a mere contact. Energies count from the surface before the step, with any arriving gas far away. An imaginary wavenumber is from DFT's curvature along a direction that the optimiser's model gave, so its size is a lower limit. Bader's charges are left out where their basins were doubtful, and on a slab with covalent bonds between like atoms, where their signs can mislead. Löwdin's are on another scale, and are too positive by the electrons that their orbitals miss, as their mean shows. Atoms' moments are Hirshfeld's. A slab's gap and edges are those of the whole thin slab at its k-points, surface states and underside included, so they aren't the material's own. Those points omit Γ, so they can overstate even the slab's gap, and serve only to compare states. The dipole is the whole cell's, and is positive where its positive end is on top.", "in_order": [{"state": "the surface before the step", "is": "a minimum", "energy_eV": 0.0, "lengths_Å": {"Cl148–Si7": 4.22, "Si146–Si15": 4.76, "Si146–Cl148": 2.04}, "bonded_neighbours_Å": {"Si7": "Si8 2.32, Si19 2.33, Si23 2.33", "Si15": "Si16 2.32, Si31 2.33, Si27 2.33", "Si146": "Cl148 2.04, Cl149 2.04, Cl147 2.06, Si11 2.32", "Cl148": "Si146 2.04"}, "loewdin_charges_e": {"Si7": 0.24, "Si15": 0.24, "Si146": 0.93, "Cl148": -0.2, "mean of all atoms": 0.04}, "gap_eV": {"r²SCAN+rVV10": 0.65, "HSE06-D3(BJ)": 1.03}, "band_edges_from_the_vacuum_eV": {"r²SCAN+rVV10": {"highest_filled": -5.48, "lowest_empty": -4.83}, "HSE06-D3(BJ)": {"highest_filled": -5.67, "lowest_empty": -4.64}}, "dipole_e_Å": -0.49}, {"state": "the path's start", "is": "a minimum", "energy_eV": 0.1, "lengths_Å": {"Cl148–Si7": 3.77, "Si146–Si15": 4.55, "Si146–Cl148": 2.05}}, {"state": "the saddle", "is": "a saddle", "energy_eV": 0.89, "lengths_Å": {"Cl148–Si7": 2.12, "Si146–Si15": 3.98, "Si146–Cl148": 3.66}, "angles_deg": {"Si146–Cl148–Si7": 100, "Cl148–Si146–Si15": 154}, "imaginary_wavenumber_per_cm": 85, "bonded_neighbours_Å": {"Si7": "Cl148 2.12, Si23 2.35, Si19 2.38, Si8 2.43", "Si15": "Si16 2.32, Si27 2.38, Si31 2.41", "Si146": "Cl149 2.01, Cl147 2.02, Si11 2.29", "Cl148": "Si7 2.12"}, "loewdin_charges_e": {"Si7": 0.36, "Si15": -0.16, "Si146": 0.86, "Cl148": -0.26, "mean of all atoms": 0.04}, "gap_eV": {"r²SCAN+rVV10": 0.5, "HSE06-D3(BJ)": 0.85}, "dipole_e_Å": -0.16}, {"state": "the path's end", "is": "a minimum", "energy_eV": -0.65, "lengths_Å": {"Cl148–Si7": 2.07, "Si146–Si15": 2.42, "Si146–Cl148": 5.76}, "bonded_neighbours_Å": {"Si7": "Cl148 2.07, Si23 2.36, Si19 2.37, Si8 2.40", "Si15": "Si27 2.35, Si16 2.39, Si146 2.42, Si31 2.42", "Si146": "Cl149 2.05, Cl147 2.07, Si11 2.40, Si15 2.42", "Cl148": "Si7 2.07"}, "loewdin_charges_e": {"Si7": 0.38, "Si15": -0.01, "Si146": 0.7, "Cl148": -0.23, "mean of all atoms": 0.04}, "moments_muB": {"cell": 0.0, "Si8": 0.59, "Si16": -0.58}, "gap_eV": {"r²SCAN+rVV10": 0.66, "HSE06-D3(BJ)": 1.03}, "dipole_e_Å": -0.53}]}, "structures": {"about": "Positions in Å of the reacting groups and the atoms that hold them, with the vacuum along +z. The slab is periodic in its plane, so two bonded atoms may be printed a cell apart. The minima and saddles are r²SCAN+rVV10's.", "the path's start": "Si7 8.72 3.82 14.56; Si8 10.94 3.88 15.26; Si11 8.41 7.70 14.94; Si15 8.23 11.55 15.20; Si16 10.42 11.53 14.53; Si19 7.78 1.82 13.83; Si23 7.78 5.79 13.72; Si27 7.80 9.67 13.80; Si31 7.81 13.46 13.83; Si146 7.49 7.46 17.06; Cl147 5.44 7.71 16.93; Cl148 7.83 5.57 17.78; Cl149 8.18 8.81 18.43", "the saddle": "Si7 8.53 3.88 14.99; Si8 10.93 3.89 15.34; Si11 8.48 7.67 14.75; Si15 8.23 11.48 15.22; Si16 10.44 11.53 14.54; Si19 7.80 1.90 13.87; Si23 7.80 5.68 13.67; Si27 7.80 9.69 13.72; Si31 7.79 13.44 13.88; Si146 7.53 7.91 16.82; Cl147 5.53 8.19 16.97; Cl148 7.55 4.25 16.84; Cl149 8.34 7.83 18.65", "the path's end": "Si7 8.35 3.84 15.01; Si8 10.76 3.86 14.96; Si11 8.43 7.87 14.98; Si15 8.38 11.34 14.99; Si16 10.77 11.45 14.93; Si19 7.78 1.87 13.83; Si23 7.76 5.83 13.88; Si27 7.85 9.60 13.50; Si31 7.77 13.43 13.93; Si146 7.82 9.58 16.55; Cl147 5.77 9.49 16.83; Cl148 7.63 3.84 16.95; Cl149 8.68 9.62 18.41"}, "notes_on_the_results": {"doubts": ["A further relaxation, which began with an unpaired electron on each lone dangling bond, lowered the path's end by 0.34 eV in r²SCAN+rVV10, and the values use that form. The way to it wasn't calculated, and any other state with two such bonds may be too high by about as much.", "The program warned of the lowest product in HSE06-D3(BJ) (dispersion reference change)."]}, "run_times": ["relaxations with the learned potential PET-MAD and D3(BJ) (149 atoms): 69 s on 8 vCPUs (AMD EPYC).", "r²SCAN+rVV10 relaxation in our DFT code, with the learned potential PET-MAD choosing the steps, 16 runs (149 to 151 atoms): 64 to 820 s each on 16 vCPUs (AMD EPYC, Intel Xeon).", "r²SCAN+rVV10 single point in our DFT code, with a search for lower electronic states, 20 runs (149 atoms): 150 to 853 s each on 16 vCPUs (AMD EPYC, Intel Xeon).", "search for the step's paths with the learned potential PET-MAD and D3(BJ) (149 atoms): 3,671 s on 16 vCPUs (AMD EPYC).", "r²SCAN+rVV10 search for saddles and their ends in our DFT code, with the learned potential PET-MAD choosing the steps, 2 runs (149 atoms): 944 to 1,728 s each on 16 vCPUs (AMD EPYC).", "rev-vdW-DF2 single point in our DFT code, with a search for lower electronic states, 2 runs (149 atoms): 87 to 90 s each on 16 vCPUs (AMD EPYC).", "RPBE single point in our DFT code, with a search for lower electronic states, 2 runs (149 atoms): 79 to 137 s each on 16 vCPUs (Intel Xeon).", "HSE06-D3(BJ) single point in our DFT code, with a search for lower electronic states (149 atoms): 20 s on one H200.", "rev-vdW-DF2 single points on 2 structures in our DFT code, with a search for lower electronic states, 2 runs (149 atoms): 215 to 272 s each on 16 vCPUs (AMD EPYC).", "RPBE single points on 2 structures in our DFT code, with a search for lower electronic states, 2 runs (149 atoms): 268 to 557 s each on 16 vCPUs (Intel Xeon).", "HSE06-D3(BJ) single points on 2 structures in our DFT code, with a search for lower electronic states (149 atoms): 1,571 s on 16 vCPUs (AMD EPYC).", "r²SCAN+rVV10 force constants by finite differences in our DFT code, 5 runs (149 atoms): 993 to 4,610 s each on 16 vCPUs (AMD EPYC, Intel Xeon).", "HSE06-D3(BJ) single points on 2 structures in our DFT code, with a search for lower electronic states (149 atoms): 55 s on one H100.", "search for the lowest product with the learned potential PET-MAD and D3(BJ) (149 atoms): 503 s on 16 vCPUs (AMD EPYC).", "HSE06-D3(BJ) single point in our DFT code, with a search for lower electronic states (149 atoms): 853 s on 16 vCPUs (Intel Xeon)."]}